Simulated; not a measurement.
{"formula": "BaTeO4", "space_group": "P2_1/c", "property": "electronic permittivity and Born charges", "method": {"name": "HSE06 perturbation theory, with the ions held, on the structure from r²SCAN", "program": "dft", "known_error": "In our tests of HSE06 on 19 crystals without moments, the electronic permittivity was typically 2% from the measured one, and at worst 35% too low."}, "notes": ["Those differ slightly, which adds to the error of any difference between the runs, and can by itself fail a check.", "The indices and the reflectance, at normal incidence, hold well below the gap and above the vibrations, and the polarisability is by Clausius and Mossotti's relation. A single permittivity is a mean over directions, and the single index and the reflectance follow from the mean electronic permittivity. The principal indices are listed lowest first, and the birefringence is their spread.", "Tensors have x along a and y in the plane of a and b, and a Born tensor is that of the atom at its site's listed position, with a row for each direction of the field. An element's sites are numbered in the structure's order.", "The structure's stability wasn't tested in HSE06.", "The values leave out spin–orbit coupling.", "The remaining notes are on the crystal's structure and ground state.", "The gap in r²SCAN is typically 20 to 30% too narrow, by our tests."], "caution": "Some of these results are doubtful; see the notes after them.", "structure": {"cell": {"a": 5.957, "b": 5.045, "c": 14.485, "beta": 110.81}, "sites": [["Ba", "4e", 0.1523, 0.1885, 0.1619], ["Te", "4e", 0.4163, 0.2492, 0.4329], ["O", "4e", 0.1089, 0.1438, 0.3529], ["O", "4e", 0.286, 0.5687, 0.4744], ["O", "4e", 0.3912, 0.0746, 0.5537], ["O", "4e", 0.4911, 0.1303, 0.827]], "relaxed_in": "r²SCAN", "starting_structure": "a measured one from the Crystallography Open Database"}, "values": {"electronic_permittivity": 3.08, "refractive_index": 1.75, "principal_refractive_indices": [1.704, 1.773, 1.786], "birefringence": 0.082, "reflectance_below_the_gap": 0.075, "electronic_polarisability_Å3_per_formula_unit": 9.94, "electronic_permittivity_tensor": [[2.92, 0, 0.06], [0, 3.19, 0], [0.06, 0, 3.12]], "born_charges_e": [{"site": "Ba", "mean": 2.76, "tensor": [[3.0, -0.24, 0.12], [-0.17, 2.45, 0.05], [0.07, 0.15, 2.83]]}, {"site": "Te", "mean": 4.6, "tensor": [[3.62, 0.09, 0.17], [0.16, 5.59, -0.03], [0.24, -0.02, 4.6]]}, {"site": "O1", "mean": -1.79, "tensor": [[-1.82, -0.37, -0.37], [-0.29, -1.74, -0.07], [-0.35, -0.19, -1.82]]}, {"site": "O2", "mean": -1.91, "tensor": [[-1.62, 0.09, -0.35], [-0.03, -2.33, -0.63], [-0.38, -0.44, -1.77]]}, {"site": "O3", "mean": -1.85, "tensor": [[-1.43, 0.33, 0.24], [0.35, -2.41, 0.59], [0.22, 0.37, -1.71]]}, {"site": "O4", "mean": -1.81, "tensor": [[-1.76, 0.49, 0.19], [0.49, -1.55, 0.04], [0.2, -0.1, -2.13]]}]}, "ground_state": {"method": "r²SCAN", "program": "dft", "energy_above_hull_meV_per_atom": 0, "magnetic_order": "none"}, "notes_on_the_results": {"notes": ["The field's k-mesh was a little too coarse. So HSE06's response is corrected by two thirds of the change that r²SCAN shows from that mesh to a converged one, since HSE06's electronic permittivity changed by about that share in our tests. Uncorrected, the mean electronic permittivity is 3.07."]}, "run_times": {"this_property": ["HSE06 single point (24 atoms, 9 k-points): 19 s on 16 vCPUs (AMD EPYC).", "HSE06 DFPT permittivity and Born charges with their ground state (24 atoms, 9 k-points): 11 min on 16 vCPUs (AMD EPYC).", "r²SCAN DFPT permittivity and Born charges with their ground state (24 atoms, 9 k-points): 66 s on 16 vCPUs (AMD EPYC).", "r²SCAN DFPT permittivity and Born charges with their ground state (24 atoms, 24 k-points, further k-points of its own for the field's response): 28 s on 16 vCPUs (AMD EPYC).", "Together these used 3.5 vCPU-hours."]}}